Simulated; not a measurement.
{"formula": "WMoRh4", "space_group": "C2/m", "property": "electric field gradients and quadrupole couplings", "method": {"name": "r²SCAN", "program": "dft", "known_error": "In our tests on 74 crystals, 83 quadrupole couplings of various elements lay typically 10% from the measured ones, and within 25% four times in five, though small ones can be far off."}, "notes": ["The gradients are for atoms at rest. Vzz is the tensor's principal value of largest size. A coupling is the size of eQVzz/h, for the isotope's tabulated quadrupole moment Q (Stone, IAEA, INDC(NDS)-0833, 2021). A site's number counts its element's sites in the structure's order.", "Spin–orbit coupling is left out, which can move the gradients at and beside W. In our tests it moved some heavy elements' by next to nothing, and Bi's in Bi₂Se₃ by over half.", "We haven't compared a gradient at W with measurement, so the known error doesn't cover it."], "caution": "Some of these results are doubtful; see the notes after them.", "structure": {"cell": {"a": 8.699, "b": 3.812, "c": 5.446, "beta": 108.24}, "sites": [["W", "2a", 0, 0, 0], ["Mo", "2c", 0, 0, 0.5], ["Rh", "4i", 0.3344, 0, 0.167], ["Rh", "4i", 0.3352, 0, 0.6678]], "relaxed_in": "r²SCAN", "starting_structure": "a calculated one from the Alexandria database"}, "values": {"sites": {"W": {"Vzz_1e21_V_per_m2": -3.45, "asymmetry": 0.92}, "Mo": {"Vzz_1e21_V_per_m2": -1.71, "asymmetry": 0.48, "Vzz_axis": "along b", "isotope": "95Mo", "quadrupole_coupling_size_MHz": 0.907, "highest_NQR_line_MHz": 0.261}, "Rh1": {"Vzz_1e21_V_per_m2": 3.82, "asymmetry": 0.85}, "Rh2": {"Vzz_1e21_V_per_m2": 3.8, "asymmetry": 0.65}}}, "ground_state": {"method": "r²SCAN", "program": "dft", "energy_above_hull_meV_per_atom": 81, "magnetic_order": "none"}, "notes_on_the_results": {"notes": ["By Löwdin's projections, Mo's d orbitals hold 5.16 electrons, and dxy + dx²−y² − (dxz + dyz)/2 − dz² is +0.07, with z along the axis of Vzz. These counts move charge from anions to cations, so they compare only between sites with like neighbours, and to about 0.03 electron. A positive imbalance makes Vzz more positive, but uneven p orbitals, which aren't counted, often outweigh it.", "At W, Rh1 and Rh2, a coarser mesh of k-points may change the gradient by up to a quarter, or by 0.04 × 10²¹ V/m² where it is small.", "Where the asymmetry is near 1, Vzz's sign and axis say little."]}, "run_times": {"this_property": ["r²SCAN single point with electric field gradients, 2 runs (6 atoms): 12 s (2,160 k-points) and 27 s (4,500 k-points) on 16 vCPUs.", "r²SCAN single point (6 atoms, 972 k-points): 23 s on 4 vCPUs (AMD EPYC).", "Together these used 12 vCPU-minutes."]}}